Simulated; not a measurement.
{"formula": "Sr3Cu2Fe2O5Se2", "space_group": "I4/mmm", "property": "orbital make-up of the electronic states", "method": {"name": "r²SCAN, with Löwdin's projections of the states", "program": "our DFT code", "known_error": "In our tests on 61 crystals, our DFT code and VASP agreed within 0.05 eV on a centre and 1 point on a share nine times in ten, but another choice of orbitals often changes a share by 10 to 60% of itself, and typically moves a centre by 0.1 eV, or by 0.3 for an early metal's d and 0.7 for a metal's p."}, "notes": ["Our DFT code projects the states on free atoms' orbitals, made orthogonal by Löwdin's method, and our own script averages over energy, so counts and shares are approximate.", "A shell's centre is the mean energy of the middle 80% of its filled states, over all its element's atoms, and its marks are the means around their 10% and 90% points. Its count includes its share of the bonds, so a formally empty shell has one too.", "What a shell has below the lowest energy that is counted, as in the 2s bands of N, O and F, is left out, so its count can be short.", "Energies are from the valence-band top, and states are counted down to −12 eV. A shell may have gaps between its marks, so its centre is a mean and needn't be a level. Weight in a distant band can pull a mark far out, and the centre too.", "The shares of the highest filled and the lowest empty state are means over any states that are degenerate with them. Those within 0.3 eV can differ, since a flatter band nearby can outweigh that state.", "The rest of the states lies in shells that aren't named, such as most elements' outer s, or in no orbital, as between the atoms. Most metals' empty p shells aren't projected on, so their neighbours' counts and shares take in part of that weight.", "The empty d shell of Sr is projected on for the shares, and not for the counts.", "The d shell of Sr is wide enough to take in part of the neighbours' states, so its weight in the filled states can be too high.", "These states are calculated without spin–orbit coupling, which would split Se 4p.", "The remaining notes are on the crystal's structure and ground state.", "r²SCAN can choose the wrong magnetic order, or give one to a crystal that really has none."], "caution": "The crystal's structure or ground state is in some doubt; see the notes after the results.", "structure": {"cell": {"a": 3.943, "c": 27.144}, "sites": [["Sr", "2a", 0, 0, 0], ["Sr", "4e", 0, 0, 0.1367], ["Cu", "4d", 0, 0.5, 0.25], ["Fe", "4e", 0, 0, 0.4311], ["O", "2b", 0, 0, 0.5], ["O", "8g", 0, 0.5, 0.0783], ["Se", "4e", 0, 0, 0.3064]], "relaxed_in": "r²SCAN", "starting_structure": "a calculated one from the Materials Project"}, "values": {"filled_shells": {"Cu 3d": {"electrons_per_atom": 9.8, "centre_eV": -2.1, "lower_mark_eV": -3.8, "upper_mark_eV": -0.9}, "Fe 3d": {"electrons_per_atom": 5.9, "centre_eV": -5.26, "lower_mark_eV": -7.0, "upper_mark_eV": -2.2}, "O 2p": {"electrons_per_atom": 5.2, "centre_eV": -4.2, "lower_mark_eV": -6.8, "upper_mark_eV": -2.4}, "Se 4p": {"electrons_per_atom": 5.1, "centre_eV": -3.68, "lower_mark_eV": -5.6, "upper_mark_eV": -0.7}}, "shares_within_0.3_eV_of_the_valence_band_top_percent": {"Se 4p": 49, "Cu 3d": 43, "Sr 4d": 4, "O 2p": 1, "the rest": 3}, "shares_within_0.3_eV_of_the_conduction_band_bottom_percent": {"Fe 3d": 84, "O 2p": 12, "Sr 4d": 2, "the rest": 2}, "shares_of_the_highest_filled_state_percent": {"Se 4p": 54, "Cu 3d": 42, "Sr 4d": 2, "O 2p": 1, "the rest": 1}, "shares_of_the_lowest_empty_state_percent": {"Fe 3d": 87, "O 2p": 9, "Sr 4d": 2, "the rest": 1}}, "ground_state": {"method": "r²SCAN", "program": "our DFT code", "energy_above_hull_meV_per_atom": 0, "magnetic_order": "antiferromagnetic"}, "notes_on_the_results": {"notes": ["The remaining notes are on the crystal's structure and ground state.", "Without a U, the gap in r²SCAN of a compound with moments on an open d shell can be several times too narrow."]}, "run_times": {"this_property": ["Our DFT code, r²SCAN single point with density of states, 2 runs (28 atoms, 6×6×6 k-mesh, 10×10×10 k-mesh for the density of states, spin-polarised): 3.1 to 4.7 min each on 16 vCPUs (AMD EPYC).", "Of these, the runs added for the analysis of the shells used 75 vCPU-minutes.", "Of these, the runs added for the analysis of the band edges used 50 vCPU-minutes."]}}